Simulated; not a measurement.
{"formula": "MnTe2", "space_group": "Pa-3", "property": "relaxed structure and ground state", "method": {"name": "BEEF-vdW", "program": "VASP 6.6.1", "in_general": "The crystal is relaxed with density functional theory in VASP, a plane-wave PAW code, using BEEF-vdW, a nonlocal van der Waals functional that was trained on molecules, solids and surfaces, with spin. DFT starts from a learned potential's guess (PET-MAD or PET-OMat) where that lies near the starting structure, and from the starting structure too where the guess goes far. A few collinear magnetic orders are tried wherever a moment survives, and the relaxation keeps the starting symmetry unless such an order lowers it. All this is at 0 K, for perfectly ordered crystals, without zero-point energy, spin–orbit coupling or a Hubbard U. VASP gives the energies, forces and stresses, and our own optimiser moves the atoms and the cell, with the stress corrected for the finite cutoff.", "caveats": ["The ground state's runs didn't search the filling of the open d or f shell, so a state of lower energy, perhaps with a gap, may have been missed."]}, "structure": {"cell": {"a": 6.989}, "sites": [["Mn", "4a", 0, 0, 0], ["Te", "8c", 0.3831, 0.3831, 0.3831]], "relaxed_in": "BEEF-vdW", "starting_structure": "a measured one from the Crystallography Open Database", "before_relaxation": {"space_group": "Pa-3", "cell": {"a": 6.943}, "sites": [["Mn", "4a", 0, 0, 0], ["Te", "8c", 0.386, 0.386, 0.386]]}}, "values": {"volume_Å3_per_atom": 28.45, "density_g_per_cm3": 6.03, "formation_energy_eV_per_atom": -0.197, "band_gap_eV": 0.0, "magnetic_order": "antiferromagnetic", "net_spin_moment_μB_per_formula_unit": 0.0, "largest_atomic_spin_moment_μB": 4.24}, "measured": ["Measured at an unlisted temperature: a = 6.943 Å (Elliott, Journal of the American Chemical Society, 1937; COD 1011352). Cells that old were often given in kX units, and so may be 0.2% too short. The relaxed volume is 2.0% larger. In the measured cell, the relaxed fractional coordinates put every atom within 0.04 Å of its measured place."], "notes_on_the_results": {"notes": ["Relaxed MnTe₂: space group Pa-3, 12 atoms in the primitive cell, 28.45 Å³ per atom, 6.03 g/cm³", "Neighbours: Mn has 6 Te at 2.92 Å [MnTe₆ octahedron, angles 85 to 95°]. Te has 1 Te at 2.83 Å and 3 Mn at 2.92 Å.", "DFT ends in this structure both from the starting structure and from a learned potential's guess.", "Formation energy: −0.197 eV per atom, from α-Mn (space group I-43m, taken as ferrimagnetic, unlike the real metal) and trigonal Te (space group P3_121).", "Magnetism: antiferromagnetic, with no net moment. Spins are opposed in 2/3 of the Mn–Mn pairs at 4.94 Å and in none at 6.99 Å. The spins form alternating (100) layers, 3.5 Å apart. The moments within atomic spheres, whose radii are about 0.4 of each atom's shortest bond and so grow with it, are Mn ±4.24 μB.", "This is the lowest state found from 11 collinear starts. On one structure close to the final one, rougher runs with fewer k-points give the states these energies in meV per Mn, by the share of Mn–Mn pairs that are opposed: 2/3 at 4.94 Å and 1/3 at 6.99 Å, −137; this order (2/3 at 4.94 Å and none at 6.99 Å), −134; half at 4.94 Å and all at 6.99 Å, −107; 1/3 at 4.94 Å and 1/3 at 6.99 Å, −82; parallel, 0. With each relaxed and with the full k-points, this state lies 128 meV per Mn below parallel spins. The order that is lowest in the list ends 0.1 meV per Mn above this one.", "This order strains the crystal by up to 0.4% and shifts atoms by up to 0.01 Å, which is averaged out in the structure above. Before that averaging, Mn has 6 Te (2 at 2.90, 2 at 2.92 and 2 at 2.93 Å).", "Band gap (BEEF-vdW): none, as the valence and conduction bands overlap, by at least 0.24 eV. The density of states at the Fermi level, averaged over about 0.1 eV, is 0.15 per eV per atom."]}, "run_times": {"this_calculation": ["VASP, BEEF-vdW single point, 25 runs (12 atoms, spin-polarised): from 48 s (3×3×3 k-mesh, light settings) to 6.0 min (128 k-points) on 16 vCPUs, summing to 66 min.", "VASP, BEEF-vdW single point, 13 runs (24 atoms, spin-polarised): from 4.3 min (54 k-points, light settings) to 9.7 min (64 k-points, light settings) on 32 vCPUs, summing to 88 min.", "The learned potential PET-OMat, finite-difference Hessian to precondition DFT's relaxation, 8 runs: from 10 s (12 atoms) to 13 s (24 atoms) on 4 vCPUs (AMD EPYC), summing to 88 s.", "VASP, BEEF-vdW relaxation, 7 runs (12 atoms, spin-polarised): from 3.8 min (54 k-points, 3 steps) to 15 min (54 k-points, 8 steps) on 16 vCPUs, summing to 61 min.", "VASP, BEEF-vdW relaxation (24 atoms, 18 k-points, spin-polarised, 3 steps): 9.8 min on 32 vCPUs (AMD EPYC).", "VASP, BEEF-vdW single point with band energies (12 atoms, 128 k-points, bands at 186 k-points, spin-polarised): 12 min on 16 vCPUs (Intel Xeon).", "Together these used 89 vCPU-hours."]}}